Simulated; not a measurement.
{"formula": "C18H30N8NiO10", "space_group": "P-1", "property": "magnetic ground state among collinear orders", "method": {"name": "r²SCAN+rVV10", "program": "dft", "known_error": "On insulators without a U in our tests, it told rightly whether a magnet has a net moment or is an antiferromagnet in 124 of 135, missed measured ordered moments by 0.4 μB on average, and gave an order to 9 of 22 that really have none. Its competing phases and elements may have used any of our builds. Put on one zero, their energies agreed within 0.13 meV per atom in nine of ten, but about one magnetic run in fifty ended in another state."}, "notes": ["The moments are spins alone, and a site's is that within a sphere whose radius is about 0.4 of its atom's shortest bond.", "A label such as N1 counts that element's sites, in the structure's order.", "Without a U, the gap in r²SCAN+rVV10 of a compound with moments on an open d shell can be several times too narrow."], "caution": "Some of these results are doubtful; see the notes after them.", "values": {"magnetic_order": "ferromagnetic", "kind_of_order_is_decided_in_this_method": false, "net_moment_μB_per_formula_unit": 2.0, "magnetisation_T": 0.041, "site_moments_μB": {"Ni": 1.68, "N1": 0.04}}, "structure": {"cell": {"a": 7.709, "b": 8.694, "c": 9.933, "alpha": 66.26, "beta": 70.63, "gamma": 82.04}, "sites": [["Ni", "1a", 0, 0, 0], ["C", "2i", 0.0676, 0.395, 0.1677], ["C", "2i", 0.1032, 0.5309, 0.7888], ["C", "2i", 0.1096, 0.3568, 0.8309], ["C", "2i", 0.2019, 0.6681, 0.0444], ["C", "2i", 0.2057, 0.9694, 0.3929], ["C", "2i", 0.2219, 0.4959, 0.0854], ["C", "2i", 0.2549, 0.3962, 0.4485], ["C", "2i", 0.2684, 0.6323, 0.7087], ["C", "2i", 0.4057, 0.9678, 0.3034], ["O", "2i", 0.1222, 0.2963, 0.524], ["O", "2i", 0.1303, 0.0123, 0.777], ["O", "2i", 0.2493, 0.0353, 0.02], ["O", "2i", 0.4514, 0.8802, 0.2204], ["O", "2i", 0.4823, 0.9472, 0.6872], ["N", "2i", 0.0379, 0.7408, 0.0851], ["N", "2i", 0.2369, 0.5619, 0.4042], ["N", "2i", 0.4283, 0.3308, 0.4093], ["N", "2i", 0.4261, 0.5653, 0.6676], ["H", "2i", 0.0774, 0.2609, 0.1947], ["H", "2i", 0.121, 0.1179, 0.6912], ["H", "2i", 0.108, 0.6113, 0.4321], ["H", "2i", 0.1225, 0.0073, 0.3145], ["H", "2i", 0.1617, 0.8422, 0.4735], ["H", "2i", 0.1781, 0.0527, 0.4552], ["H", "2i", 0.2398, 0.2955, 0.798], ["H", "2i", 0.2651, -0.0137, 0.7514], ["H", "2i", 0.2523, 0.7663, 0.6862], ["H", "2i", 0.2993, 0.957, 0.1016], ["H", "2i", 0.3178, 0.7524, 0.975], ["H", "2i", 0.3558, 0.4418, 0.0487], ["H", "2i", 0.3464, 0.6391, 0.3392], ["H", "2i", 0.3571, 0.0679, 0.9247], ["H", "2i", 0.441, 0.2096, 0.4136]], "relaxed_in": "r²SCAN+rVV10", "starting_structure": "a measured one from the Crystallography Open Database"}, "ground_state": {"method": "r²SCAN+rVV10", "program": "dft", "energy_above_hull_meV_per_atom": 154}, "notes_on_the_results": {"notes": ["Its volume ends 6% smaller than in the measured structure from which it began. The calculation leaves out thermal and zero-point expansion.", "The magnetic order is undecided, since the lowest states are too close to rank with confidence. One of them has opposed spins and no net moment, and the values are for another. The spins lie 7.7 Å or more apart and hardly couple, so they would be paramagnetic at all but the lowest temperatures.", "This is the lowest state found from nine collinear starts. With the full k-points, and relaxed only where that promised a gain, the best other state, in which the share of Ni–Ni pairs that are opposed is all at 7.71 Å, all at 8.69 Å and none at 9.93 Å, lies within 0.1 meV per Ni of it.", "Removing the spin costs 2.0 eV with no atom moved, so that wasn't relaxed."]}}